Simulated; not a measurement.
{"material": "amorphous Ta₅₉Sr₁₈Zr₁₈Si₅ oxide", "nominal_atomic_percent": {"O": 67.9, "Si": 1.61, "Sr": 5.78, "Ta": 18.94, "Zr": 5.78}, "how_its_cells_were_made": "The learned potential PET-MAD-S 1.6 cooled 6 melts of about 101 atoms (starting temperature 3800 to 4500 K) at 83 to 99 K/ps, with its pressure corrected to DFT's, to 45% of their starting temperature, and then to 300 K in a few ps. VASP, in r²SCAN+rVV10 without spin, then relaxed each glass's atoms and volume at 0 K. Springs kept the hot anions from pairing. So fast a quench leaves more disorder than a real glass has, and the composition may really crystallise or unmix.", "cell": "Number 6 of 6. One cell's values scatter about the glass's.", "atoms_in_the_cell": {"O": 67, "Si": 2, "Sr": 6, "Ta": 18, "Zr": 6}, "structure": {"method": "A learned potential's quench, last relaxed in r²SCAN+rVV10 by our DFT code.", "cubic_cell_side_angstrom": 11.211, "positions_angstrom": {"O": [[7.73, 4.69, 0.33], [4.76, 9.28, 9.34], [2.94, 11.21, 6.41], [2.17, 1.43, 1.47], [8.99, 9.18, 2.58], [5.53, 5.72, 0.8], [7.75, 10.64, 9.08], [2.01, 10.59, 3.9], [2.81, 1.95, 4.0], [0.67, 1.55, 10.21], [8.47, 8.85, 10.86], [10.18, 5.0, 1.86], [7.2, 2.43, 1.84], [5.58, 2.18, 9.76], [6.11, 8.55, 0.23], [4.76, 3.13, 0.72], [8.98, 6.55, 4.72], [4.61, 9.78, 4.35], [1.64, 6.59, 1.28], [2.53, 4.08, 1.96], [8.81, 11.14, 1.09], [0.75, 10.64, 1.56], [4.68, 0.99, 1.95], [8.44, 4.94, 7.73], [11.16, 10.16, 10.07], [2.89, 3.07, 9.65], [6.47, 0.04, 5.34], [3.88, 8.97, 6.87], [7.34, 7.6, 2.0], [7.24, 5.17, 2.97], [6.05, 3.38, 7.36], [0.81, 5.31, 3.94], [8.85, 1.55, 3.91], [2.8, 7.71, 4.56], [10.89, 8.39, 0.82], [6.93, 7.26, 9.35], [0.77, 7.75, 9.05], [5.3, 0.35, 7.73], [0.16, 8.06, 3.75], [8.9, 10.78, 6.25], [9.53, 6.5, 10.43], [10.84, 1.94, 2.28], [6.56, 10.44, 2.76], [11.06, 6.45, 6.89], [1.01, 2.8, 7.59], [9.66, 2.47, 6.27], [0.46, 1.84, 4.7], [6.72, 9.12, 7.52], [10.23, 3.49, 9.35], [6.26, 6.34, 5.36], [3.57, 2.68, 6.91], [2.32, 6.54, 6.99], [0.66, 4.22, 0.1], [2.1, 10.49, 8.86], [9.28, 2.54, 0.37], [3.67, 0.29, 10.6], [5.03, 3.61, 3.2], [4.55, 5.02, 8.9], [0.19, 0.32, 6.8], [10.71, 10.91, 3.77], [9.82, 8.89, 8.38], [7.08, 8.73, 4.59], [6.46, 10.94, 0.05], [1.3, 5.24, 9.02], [1.18, 8.95, 6.2], [7.54, 3.6, 5.25], [7.82, 1.52, 7.8]], "Si": [[1.06, 6.48, 8.01], [6.19, 10.04, 4.3]], "Sr": [[8.58, 7.19, 7.11], [9.45, 1.03, 9.72], [4.81, 6.76, 7.2], [5.42, 2.34, 5.22], [3.3, 5.32, 10.99], [9.65, 4.22, 4.19]], "Ta": [[0.94, 3.35, 9.37], [2.9, 9.48, 5.13], [1.09, 0.89, 3.0], [7.21, 11.01, 7.22], [9.98, 0.87, 5.35], [6.66, 9.14, 9.59], [0.91, 5.13, 1.97], [4.52, 3.23, 8.53], [5.18, 1.1, 0.1], [7.35, 6.86, 4.01], [10.32, 8.28, 10.25], [6.29, 4.16, 1.7], [8.94, 1.56, 1.93], [7.46, 9.57, 1.36], [3.87, 10.39, 8.08], [10.8, 9.3, 2.55], [3.62, 2.57, 2.36], [7.96, 3.37, 7.0]], "Zr": [[0.36, 9.79, 7.84], [1.89, 1.7, 6.2], [7.22, 6.69, 0.12], [1.06, 6.91, 5.21], [9.77, 4.47, 11.09], [1.59, 0.05, 10.92]]}}, "density": {"method": "The volume that VASP's r²SCAN+rVV10 gave after the learned potential's quench.", "known_error": "It was 4% from the measured density (root mean square) in 45 oxide glasses and dense films.", "g_per_cm3": 6.43}, "thermal_conductivity": {"method": "Calculated by the harmonic theory of Allen and Feldman, in r²SCAN+rVV10 without spin, by our plane-wave PAW DFT code. That relaxed the cell's atoms again at its volume, to 0.003 eV/Å, and found its force constants by perturbation theory, at 500 eV and Γ. They were interpolated to 4×4×4 wavevectors, with the long-ranged forces of the Born charges. A mode's diffusivity sums its couplings to the others by the heat flux, and we gave that sum's delta function a Gaussian's standard deviation of 1.1 meV, which is four spacings of the lower half of the modes. The modes have Bose–Einstein statistics, and the structure is frozen at every temperature. Anharmonicity, the long free paths of sound waves, any electrons' heat and a film's interfaces are left out.", "known_error": "It usually reads low, and it failed its check on films. For about 55 bulk oxide glasses at room temperature, it gave a median 0.8 of the measured value, and 0.65 to 1.1 for eight in ten. About a quarter of those were measured as diffusivities, which we multiplied by our own heat capacities. For 19 oxide and nitride films the median was 0.8 too, but that range was 0.5 to 1.6, and it predicted the changes between one laboratory's films no better than assuming none. In–Zn and In–Ga–Zn oxides read 0.45 to 0.75, and no oxide of Hf or Zr could be checked. Other temperatures are nearly unchecked, and the cold values can be much lower still, as Si₃N₄'s was at 100 K.", "at_300_k_w_per_m_k": 0.679, "along_x_y_and_z_at_300_k_w_per_m_k": [0.718, 0.624, 0.694], "by_temperature_w_per_m_k": {"100 K": 0.355, "150 K": 0.478, "200 K": 0.567, "250 K": 0.632, "300 K": 0.679, "400 K": 0.739, "500 K": 0.773, "600 K": 0.795}}, "dielectric_response": {"method": "Perturbation theory in r²SCAN+rVV10 by our DFT code, on a shifted 2×2×2 mesh, with the ions' part from the harmonic modes at Γ. One soft mode can dominate that part in a cell.", "known_error": "These weren't themselves checked against measurements. In 356 oxide cells both constants were a median 2% above those of a method in VASP, whose static constant erred by about 25% against measured oxides. That one was 1.6 to 1.8 times too high for five of nine films with much La or Zr, and only 0.4 to 0.6 of the four highest measured constants, those of Nb₂O₅, SrTa₂O₆, LaLuO₃ and a bismuth borate.", "electronic_dielectric_constant": 3.92, "static_dielectric_constant": 17.8, "mean_born_charges_e": {"O": -2.36, "Si": 3.8, "Sr": 2.63, "Ta": 5.79, "Zr": 5.09}}, "run_times": ["r²SCAN+rVV10 relaxation, perturbation theory with a field and Allen–Feldman sums in our DFT code (99 atoms): 617 s on 16 vCPUs (AMD EPYC)."]}